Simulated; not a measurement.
{"formula": "Tl2ThTe3", "space_group": "C2/m", "property": "relaxed structure and formation energy", "method": {"name": "r²SCAN+rVV10", "program": "our DFT code", "known_error": "On compounds with a large volume per atom in our tests, it missed measured formation enthalpies by 0.06 eV per atom and volumes by 1.7% on average. Its competing phases and elements may have used any of our builds. Put on one zero, their energies agreed within 0.13 meV per atom in nine of ten, but about one magnetic run in fifty ended in another state."}, "notes": ["A learned potential took the relaxation's first steps, and DFT finished it. No distortion of lower symmetry was looked for, except any that an order of spins or orbitals brings, so the crystal may be unstable against one.", "The values with spin–orbit coupling rest on a further run, with no atom moved. All the others leave it out. In our tests on ThN and ThTe, the coupling raised the formation energy by 0.01 eV per atom in our DFT code, but by 0.06 and 0.03 in VASP.", "The hull is built from a list of measured and predicted phases of these elements, in the same method. Most of those were relaxed by a learned potential and then loosely by DFT, which in a few left the potential's cell as it was.", "In our tests the cohesive energies of Th to Cm missed by up to 1 eV per atom.", "Without spin–orbit coupling, which lowers free atoms of Tl, Pb, Bi and Po, the cohesive energy is too high.", "A label such as Tl1 counts that element's sites, in the structure's order.", "The formation energy is relative to hcp Tl, fcc Th and trigonal Te.", "Our list of phases has no other structure of this formula, so none was compared.", "Thorium has no stable isotope, so this crystal is radioactive.", "The gap in r²SCAN+rVV10 is typically 20 to 30% too narrow, by our tests.", "With spin–orbit coupling a gap in r²SCAN+rVV10 is usually too narrow, so it needn't be nearer the real one than the gap without."], "structure": {"cell": {"a": 8.065, "b": 13.786, "c": 8.372, "beta": 108.04}, "sites": [["Tl", "2a", 0, 0, 0], ["Tl", "2d", 0, 0.5, 0.5], ["Tl", "4g", 0, 0.3443, 0], ["Th", "4h", 0, 0.1687, 0.5], ["Te", "4i", 0.2139, 0, 0.7172], ["Te", "8j", 0.2422, 0.18, 0.269]], "relaxed_in": "r²SCAN+rVV10", "before_relaxation": {"source": "a calculated one from the Alexandria database", "space_group": "C2/m", "cell": {"a": 8.135, "b": 13.951, "c": 8.49, "beta": 108.19}, "sites": [["Tl", "2a", 0, 0, 0], ["Tl", "2d", 0, 0.5, 0.5], ["Tl", "4g", 0, 0.3424, 0], ["Th", "4h", 0, 0.1682, 0.5], ["Te", "4i", 0.2111, 0, 0.7155], ["Te", "8j", 0.2423, 0.1812, 0.2734]]}}, "values": {"formation_energy_eV_per_atom": -0.927, "energy_above_hull_meV_per_atom": 0, "cohesive_energy_eV_per_atom": 4.02, "band_gap_eV": 1.58, "gap_is_direct": false, "least_direct_gap_eV": 1.87, "density_g_per_cm3": 7.68, "volume_Å3_per_atom": 36.88, "magnetic_order": "none", "formation_energy_with_spin_orbit_eV_per_atom": -0.882, "band_gap_with_spin_orbit_eV": 1.39, "least_direct_gap_with_spin_orbit_eV": 1.74, "dimensions_of_bonding": 3, "is_polar": false, "nearest_neighbours_Å": {"Th–Te": 3.12, "Tl–Te": 3.33}, "neighbours": {"Tl1": "6 Te (2 at 3.33 and 4 at 3.51 Å) [TlTe₆ octahedron, angles 81 to 99°]", "Tl2": "6 Te (2 at 3.35 and 4 at 3.43 Å) [TlTe₆ octahedron, angles 85 to 95°]", "Tl3": "6 Te (2 at 3.36, 2 at 3.49 and 2 at 3.52 Å) [TlTe₆ octahedron, angles 80 to 104°]", "Th": "6 Te (2 at 3.12 and 4 at 3.15 Å) [ThTe₆ octahedron, angles 84 to 97°]", "Te1": "2 Th at 3.12 Å and 4 Tl (1 at 3.33, 1 at 3.35 and 2 at 3.49 Å)", "Te2": "2 Th at 3.15 Å and 4 Tl at 3.36 to 3.52 Å"}, "lowest_mixture_of_other_formulas": [{"formula": "Tl4ThTe4", "space_group": "C2/m", "share_of_atoms": 0.5, "formation_energy_eV_per_atom": -0.72, "structure_is_from": "Alexandria"}, {"formula": "Tl2Th2Te5", "space_group": "Cmce", "share_of_atoms": 0.5, "formation_energy_eV_per_atom": -1.073, "structure_is_from": "Alexandria"}], "energy_above_that_mixture_meV_per_atom": -30}, "notes_on_the_results": {"notes": ["Through their 6 Te, Tl1 and Tl3 each share edges with 8 Tl and 4 Th, and corners with 2 Tl (Tl–Te–Tl 169 to 173°) and 4 Th. Through its 6 Te, Tl2 shares edges with 6 Tl and 6 Th, and corners with 6 Tl (Tl–Te–Tl 169 to 173°). Through its 6 Te, Th shares edges with 9 Tl and 3 Th, and corners with 6 Tl.", "The relaxed crystal is itself among the listed phases, one from Alexandria.", "No moments survive from a start with parallel spins.", "The band gap is indirect, from the zone-boundary point k = (0, 0, 0.5) to a point near k = (0.44, 0.67, −0.4). The least direct gap lies at the zone-boundary point k = (0, 0, 0.5). Here k is in the reciprocal axes of the conventional cell."]}, "run_times": {"relaxation_and_ground_state": ["The learned potential PET-MAD, first guess at the structure, which DFT may not use (12 atoms): 12 s on 4 vCPUs (AMD EPYC).", "Our DFT code, r²SCAN+rVV10 single point, 2 runs (12 atoms): 7 s (16 k-points) and 29 s (3×3×3 k-mesh, spin-polarised) on 4 vCPUs (AMD EPYC).", "Our DFT code, r²SCAN+rVV10 relaxation, 2 runs (12 atoms): 8 s (100 k-points, 2 steps) and 13 s (3×3×3 k-mesh, 6 steps) on 16 vCPUs (AMD EPYC).", "Our DFT code, r²SCAN+rVV10 single point with band energies (12 atoms, 3×3×3 k-mesh, bands at 81 k-points): 13 s on 16 vCPUs (AMD EPYC).", "Our DFT code, r²SCAN+rVV10 single point with band energies (12 atoms, 3×3×3 k-mesh, bands at 52 k-points): 30 s on 4 vCPUs (Intel Xeon 6975P-C).", "Our DFT code, r²SCAN+rVV10+SOC single point with band energies (12 atoms, 16 k-points, bands at 12 k-points): 54 s on 4 vCPUs (Intel Xeon Platinum 8488C).", "Our DFT code, r²SCAN+rVV10+SOC single point with band energies (12 atoms, 16 k-points, with a search for the band edges over many further k-points): 28 s on 16 vCPUs (Intel Xeon).", "Together these used 25 vCPU-minutes."]}}